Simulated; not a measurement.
{"material": "perovskite SrTiO₃, as a (001) film clamped to the lattice of SrNbO₃", "wanted": "its permittivity, soft modes and gap, as a capacitor's dielectric", "series": ["perovskite SrTiO₃, as a (001) film clamped to the lattice of an electrode: the electrode changes", "perovskite SrTiO₃, as a (hkl) film clamped to the lattice of SrNbO₃: the film's plane changes"], "method": "Plane-wave PAW DFT in VASP 6.6.1 (a patched build, r10), at 0 K and without spin, in a neutral periodic cell, Sr₄Ti₄O₁₂. It has a cutoff of 600 eV, mostly the GW potentials, a correction for Pulay stress, and 16 k-points, moved a quarter of a step off Γ. The learned potential PET-MAD searched for distortions from 34 shaken starts, in 2 orientations, and PBEsol relaxed its lowest 2 minima and went on from the lowest. Each functional relaxed the atoms and the lattice itself, and went on downhill wherever a vibration at Γ was unstable, alone or with a strain, whose stiffness was taken from the learned potential. So only distortions with this cell's period were tried. The film is a bulk cell with no surfaces, which can stretch and shear out of its plane. Its strain is counted from the stress-free cell's lattice in the same functional, made cubic at its own volume, and is positive in tension. The electrode gives only its lattice, which is relaxed in that functional without spin. The misfit is between the two crystals' lattices, each averaged to its ideal phase's symmetry. Force constants are by central differences: along all 57 directions in PBEsol, and along the soft and polar ones (10 in r²SCAN+rVV10 and 10 in the LDA) in the others, with PBEsol's between the rest. Optical permittivities and Born charges are by perturbation theory, which VASP doesn't have for meta-GGAs. So each permittivity that is labelled r²SCAN+rVV10 has that functional's structure and forces, but PBEsol's optical part and Born charges on that structure. For fields of 1 MV/cm, the atoms are relaxed at fixed strain under the field's forces on their zero-field Born charges, with the symmetry that the field leaves. Gaps are on a finer mesh through Γ. A hybrid's is for the r²SCAN+rVV10 structure, as PBEsol's gap there plus the hybrid's change from it on a coarse mesh. The dielectric-dependent hybrid is PBE0 with its share of exact exchange set to 1 over PBEsol's mean optical permittivity there.", "definitions": "Permittivities are relative and at fixed strain, for one domain with classical ions at 0 K, and have no part from moving walls, hopping defects or carriers. a, b and c are the conventional axes of the ideal perovskite structure, as this cell deforms them. Where it shears them, values along a, b and c are along the three perpendicular directions that lie nearest to them. A mean is a third of the trace. A numerical range is for every force constant being 0.1 eV/Å² stiffer or softer, and a permittivity is given as over a value where a direction that carries a dipole is too flat to resolve. The permittivity between two fields is the change in electric displacement over the change in field, each applied to the relaxed cell. An axis's soft mode is the lowest transverse vibration that gives at least a tenth of the ions' permittivity along it, or else the one that gives most. Where several give about a tenth, a slight change in the forces can change which that is. Even with no strain, a film's plane can split equal vibrations, and so their share. A negative frequency is an imaginary one. A polar distortion is one that allows a polarisation which the ions on their ideal sites wouldn't, and may be only a dopant's off-centring. Shifts are from the nearest ideal sites, less the anions' mean shift. Their polarisation has no part from the electrons, and includes that of the atoms that move around a dopant or vacancy, which isn't ferroelectricity. Space groups hold within 0.012 Å, and coordinations are Hoppe's effective ones. A cell's framework is the bonds of the cations on Ti's sites, up to 1.3 times each one's mean length. The cell counts as its phase while it keeps most of the ideal framework's bonds, gains few others, and keeps roughly its shape, so it may be tilted, distorted, or rebuilt around a dopant.", "known_errors": ["Against measurements, where the first method is judged by marks that were set beforehand. In these checks alone, a cell with any polar distortion counts as having a 1/ε of 0, since none of the measured crystals is ferroelectric.", "1/ε of titanates and KTaO₃ at room temperature, in r²SCAN+rVV10, PBEsol and the LDA: 5 values are off by a mean 46%, 61% and 32%, or with signs −43%, −61% and −12% (mark 20%). That misses. Scored again afterwards, with each polar cell's own permittivity: 5 values are off by a mean 36%, 42% and 32%, or with signs −33%, −41% and −12%.", "1/ε of rutile, titanates and BaZrO₃ under 50 K, in r²SCAN+rVV10, PBEsol and the LDA: 6 values are off by a mean 32%, 49% and 31%, or with signs −27%, −49% and −2.7% (mark 20%). That misses.", "1/ε between undoped oxides or their axes, in r²SCAN+rVV10, PBEsol and the LDA: 20 changes are off by 23%, 24% and 26% of their mean size (mark 50%); the sign is right in 20, 20 and 20 of 20 (mark 80%). That passes. Scored again afterwards, with each polar cell's own permittivity: 20 changes are off by 24%, 26% and 26% of their mean size; the sign is right in 20, 19 and 20 of 20.", "Whether a crystal, alloy or strained film is ferroelectric when cold, in r²SCAN+rVV10, PBEsol and the LDA: it's right in 17, 15 and 17 of 19 (mark 80%). That passes.", "Anatase's soft mode under strain, with no measurement on strained rutile, in r²SCAN+rVV10, PBEsol and the LDA: 3 changes are off by 113%, 121% and 62% of their mean size (mark 50%); the sign is right in 3, 3 and 3 of 3 (mark 100%). That misses.", "SrTiO₃'s permittivity between ±1 MV/cm at room temperature, from a fit that is probably extrapolated, and which of two directions in rutile a field lowers more, in r²SCAN+rVV10, PBEsol and the LDA: 1 value is off by 39%, 54% and 17%, or with signs 39%, 54% and 17% (mark 30%); the sign is right in 1, 1 and 1 of 1 (mark 100%). That misses.", "Undoped oxides' soft modes at room temperature, in r²SCAN+rVV10, PBEsol and the LDA: 11 values are off by a mean 17%, 27% and 15%, or with signs −14%, −27% and −9% (mark 15%). That misses.", "Lattice constants from rutile to RuO₂, IrO₂ and SnO₂, in r²SCAN+rVV10, PBEsol and the LDA: 6 changes are off by 10%, 17% and 16% of their mean size (mark 20%); the sign is right in 6, 6 and 6 of 6 (mark 100%). That passes.", "Undoped oxides' lattice constants at room temperature, in r²SCAN+rVV10, PBEsol and the LDA: 12 values are off by a mean 0.2%, 0.3% and 1.2%, or with signs −0.2%, −0.3% and −1.2% (mark 0.5%). That passes.", "Undoped oxides' optical permittivity, which for the first method is PBEsol's on its structure, in r²SCAN+rVV10, PBEsol and the LDA: 7 values are off by a mean 15%, 16% and 15%, or with signs 15%, 16% and 15% (mark 10%). That misses.", "Undoped oxides' gaps, mostly optical ones, in HSE06, the dielectric-dependent hybrid, r²SCAN+rVV10, PBEsol and the LDA: 18 values are off by a mean 8%, 6%, 29%, 42% and 40%, or with signs −2.6%, 3.0%, −29%, −42% and −40% (mark 10%); 11 changes are off by 38%, 20%, 38%, 48% and 43% of their mean size (mark 50%); the sign is right in 10, 11, 10, 9 and 10 of 11 (mark 80%). That passes.", "Undoped SrTiO₃ is slightly ferroelectric here in r²SCAN+rVV10 and PBEsol, but not in the LDA, so a change that undoes this can raise its permittivity. The real crystal isn't polar even when cold, because of its ions' quantum motion, which is left out here.", "A ferroelectric cell's permittivity is that of one frozen domain. So a dopant or strain that makes it more polar can lower it here, and yet raise it at room temperature, by bringing the Curie point nearer. No such permittivity has a check against measurements.", "A finer k-mesh moved a soft mode's force constant by up to 0.1 eV/Å² in rutile, anatase and SrTiO₃, which is about 3% of a permittivity of 100, and 30% of one of 1,000. Equivalent axes can differ by as much. Four cases were repeated whole on finer meshes, which moved their gaps by under 1%.", "In the first 63 repeats in Quantum ESPRESSO, with other potentials, PBEsol's 1/ε differed by a median 3%. Soft crystals differed more: KTaO₃'s permittivity was about 330 here and 2,500 there, and BaO's 109 and 75.", "The learned potential slightly favours polar forms. Of the first 135 cells that were searched again from another seed, two ended lower, by 1 and 4 meV per formula unit. "], "doubts": ["Some of these results are doubtful; see the notes after them."], "static_permittivity_normal_to_the_film": {"r²SCAN+rVV10": 61.4, "PBEsol": 69.7, "LDA": 58.3}, "static_permittivity_along_a_b_c": {"r²SCAN+rVV10": [44.0, 44.0, 61.4], "PBEsol": [46.7, 46.7, 69.7], "LDA": [49.0, 49.0, 58.3]}, "mean_static_permittivity": {"r²SCAN+rVV10": 49.8, "PBEsol": 54.4, "LDA": 52.1}, "principal_static_permittivities": {"r²SCAN+rVV10": [29.1, 59.0, 61.4], "PBEsol": [30.3, 63.2, 69.7], "LDA": [33.0, 58.3, 65.1]}, "optical_permittivity_along_a_b_c": {"PBEsol on the r²SCAN+rVV10 structure": [5.43, 5.43, 5.93], "PBEsol": [5.43, 5.43, 5.9], "LDA": [5.54, 5.54, 5.99]}, "normal to the film": {"static_permittivity's_numerical_range": {"r²SCAN+rVV10": [59.6, 63.6], "PBEsol": [66.3, 75.2], "LDA": [56.3, 61.2]}, "permittivity_between_fields_of_±1_MV_per_cm": {"r²SCAN+rVV10": 60.5, "PBEsol": 68.1, "LDA": 57.6}, "polarisation_gained_in_each_field_uC_per_cm2": {"r²SCAN+rVV10": [5.27, 5.27], "PBEsol": [5.94, 5.94], "LDA": [5.02, 5.02]}, "energy_stored_in_each_field_J_per_cm3": {"r²SCAN+rVV10": [2.61, 2.61], "PBEsol": [2.93, 2.93], "LDA": [2.48, 2.48]}}, "soft_mode_along_a_b_c_per_cm": {"r²SCAN+rVV10": [69, 69, 151], "PBEsol": [65, 65, 67], "LDA": [68, 68, 79]}, "its_share_of_the_ions'_permittivity": {"r²SCAN+rVV10": [0.2, 0.2, 0.27], "PBEsol": [0.26, 0.26, 0.15], "LDA": [0.25, 0.25, 0.13]}, "the_cell's_lowest_and_highest_optical_vibration_per_cm": {"PBEsol": [65, 802]}, "gap_eV": {"r²SCAN+rVV10": 2.81, "PBEsol": 2.43, "LDA": 2.38, "HSE06": 3.95, "dielectric-dependent hybrid": 4.05}, "dielectric-dependent_hybrid's_share_of_exact_exchange": 0.179, "space_group": {"r²SCAN+rVV10": "Ima2, with a polar distortion", "PBEsol": "Ima2, with a polar distortion", "LDA": "Ima2, with a polar distortion"}, "a_b_c_A": {"r²SCAN+rVV10": [4.019, 4.019, 3.813], "PBEsol": [4.009, 4.009, 3.806], "LDA": [3.976, 3.976, 3.766]}, "angles_deg": {"r²SCAN+rVV10": [90.0, 90.0, 90.0], "PBEsol": [90.0, 90.0, 90.0], "LDA": [90.0, 90.0, 90.0]}, "volume_per_formula_unit_A3": {"r²SCAN+rVV10": 61.59, "PBEsol": 61.17, "LDA": 59.55}, "mean_polar_shift_of_Ti_along_a_b_c_A": {"r²SCAN+rVV10": [-0.147, 0.147, 0.0], "PBEsol": [-0.149, 0.149, 0.0], "LDA": [-0.138, 0.138, 0.0]}, "polarisation_of_the_ions'_shifts_by_formal_charges_uC_per_cm2": {"r²SCAN+rVV10": 30.6, "PBEsol": 31.9, "LDA": 30.3}, "mean_angle_at_the_anions_that_join_octahedra_deg": {"r²SCAN+rVV10": 167.5, "PBEsol": 166.4, "LDA": 166.3}, "as_a_film": {"normal_along_a_b_c": [0.0, 0.0, 1.0], "electrode's_a_A": {"r²SCAN+rVV10": [4.019], "PBEsol": [4.009], "LDA": [3.976]}, "strain_of_a_that_sets_the_plane_percent": {"r²SCAN+rVV10": [3.13], "PBEsol": [2.99], "LDA": [3.19]}, "mean_stress_in_the_plane_GPa": {"r²SCAN+rVV10": 6.1, "PBEsol": 5.4, "LDA": 6.9}, "energy_over_the_stress-free_cell_meV_per_formula_unit": {"r²SCAN+rVV10": 78.8, "PBEsol": 63.7, "LDA": 89.3}}, "what_explains_them_in_r²SCAN+rVV10": {"by_element": {"Sr": {"mean_bond_A": 2.752, "shortest_bond_A": 2.633, "coordination": 10.9, "largest_shift_A": 0.17, "mean_PBEsol_born_charge_along_a_b_c_e": [2.6, 2.6, 2.49]}, "Ti": {"mean_bond_A": 1.93, "shortest_bond_A": 1.86, "coordination": 5.1, "largest_shift_A": 0.21, "mean_PBEsol_born_charge_along_a_b_c_e": [5.74, 5.74, 6.93]}, "O": {"largest_shift_A": 0.19, "mean_PBEsol_born_charge_along_a_b_c_e": [-2.78, -2.78, -3.14]}}, "framework's_bonds": {"ideal": 24, "lost": 0, "new": 0}, "valence_edge": {"over_the_mean_potential_at_the_oxygen_cores_eV": 122.13, "elements'_shares": {"O": 0.97}}, "conduction_edge": {"over_the_mean_potential_at_the_oxygen_cores_eV": 124.94, "elements'_shares": {"Ti": 0.91, "O": 0.07}}}, "changes": {"from": "perovskite SrTiO₃, as a (001) film at 0% biaxial strain", "1000 over the static permittivity normal to the film": {"r²SCAN+rVV10": 14.7, "PBEsol": 10.8, "LDA": 15.4, "methods_agree_on_the_sign": "yes"}, "1000 over the mean static permittivity": {"r²SCAN+rVV10": 18.0, "PBEsol": 14.4, "LDA": 18.7, "methods_agree_on_the_sign": "yes"}, "the permittivity between fields of ±1 MV/cm normal to the film": {"r²SCAN+rVV10": -186.5, "PBEsol": -189.9, "LDA": -189.4, "methods_agree_on_the_sign": "yes"}, "the gap, in eV": {"r²SCAN+rVV10": 0.41, "PBEsol": 0.31, "LDA": 0.42, "HSE06": 0.44, "dielectric-dependent hybrid": 0.61, "methods_agree_on_the_sign": "yes"}}, "r²SCAN+rVV10_structure": {"cell_A": [[4.019, 4.019, 0.0], [4.019, -4.019, 0.0], [0.0, 0.0, -7.625]], "fractional_positions": {"Sr": "0.9971 0.9829 0.5000; 0.0029 0.9829 0.0000; 0.5029 0.4829 0.5000; 0.4971 0.4829 0.0000", "Ti": "0.0000 0.4769 0.7500; 0.0000 0.4769 0.2500; 0.5000 0.9769 0.7500; 0.5000 0.9769 0.2500", "O": "0.9669 0.5190 0.5000; 0.0331 0.5190 0.0000; 0.2445 0.2606 0.7337; 0.5331 0.0190 0.5000; 0.2445 0.2606 0.2663; 0.4669 0.0190 0.0000; 0.2555 0.7606 0.7337; 0.2555 0.7606 0.2663; 0.7555 0.2606 0.7663; 0.7445 0.7606 0.7663; 0.7555 0.2606 0.2337; 0.7445 0.7606 0.2337"}}, "notes_on_the_results": {"doubts": ["In r²SCAN+rVV10, PBEsol and the LDA the cell is polar, so its permittivity may be a frozen ferroelectric's, and far from that at room temperature."]}, "run_times": ["a search with the learned potential PET-MAD, 3 runs (20 atoms): 87 to 157 s each on 16 vCPUs (AMD EPYC).", "PBEsol relaxation in VASP, 7 runs (20 atoms): 125 to 1,410 s each on 16 vCPUs (AMD EPYC).", "PBEsol forces on displaced atoms in VASP, 4 runs (20 atoms): 619 to 1,289 s each on 16 vCPUs (AMD EPYC, Intel Xeon).", "r²SCAN+rVV10 relaxation in VASP, 5 runs (20 atoms): 293 to 2,830 s each on 16 vCPUs (AMD EPYC).", "PBEsol permittivity and Born charges by perturbation theory in VASP, 3 runs (20 atoms): 841 to 1,308 s each on 16 vCPUs (AMD EPYC).", "r²SCAN+rVV10 forces on displaced atoms in VASP, 5 runs (20 atoms): 593 to 840 s each on 16 vCPUs (AMD EPYC).", "r²SCAN+rVV10 relaxation under constant forces in VASP (20 atoms): 1,015 s on 16 vCPUs (AMD EPYC).", "r²SCAN+rVV10 levels on a fine mesh in VASP (20 atoms): 318 s on 16 vCPUs (Intel Xeon).", "PBEsol relaxation under constant forces in VASP (20 atoms): 242 s on 16 vCPUs (AMD EPYC).", "PBEsol levels on a fine mesh in VASP, 3 runs (20 atoms): 136 to 178 s each on 16 vCPUs (AMD EPYC, Intel Xeon).", "LDA relaxation in VASP, 4 runs (20 atoms): 155 to 1,277 s each on 16 vCPUs (AMD EPYC, Intel Xeon).", "LDA forces on displaced atoms in VASP, 3 runs (20 atoms): 135 to 445 s each on 16 vCPUs (AMD EPYC).", "LDA permittivity and Born charges by perturbation theory in VASP (20 atoms): 509 s on 16 vCPUs (Intel Xeon).", "LDA relaxation under constant forces in VASP (20 atoms): 170 s on 16 vCPUs (AMD EPYC).", "LDA levels on a fine mesh in VASP (20 atoms): 178 s on 16 vCPUs (AMD EPYC).", "HSE06 single point in VASP, 2 runs (20 atoms): 371 to 519 s each on 32 vCPUs (AMD EPYC).", "dielectric-dependent hybrid single point in VASP (20 atoms): 304 s on 32 vCPUs (AMD EPYC)."]}